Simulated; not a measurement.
{"material": "amorphous La₀.₆Y₀.₄O₀.₉₁N₀.₃₉ on GaN", "family": "amorphous insulators on GaN and silicon carbide", "design": {"channel": "GaN", "host": "La", "guest": "Y", "share": 0.4, "nitrogen": 0.3}, "what": "one periodic stack of amorphous La₀.₆Y₀.₄O₀.₉₁N₀.₃₉ and GaN(0001), with two interfaces", "formula": "Ga120La26Y17H18N139O45", "method": "Quenched from the melt with the learned potential PET-MAD, and partly relaxed in r²SCAN with the channel's inner planes held. The barriers use this stack's line-up, HSE06 edges for the channel, and dielectric-dependent PBE0 edges for the vibrating glass. The channel is two mirrored halves, whose backs are capped with hydrogen and face each other across a gap.", "check_against_measurements": {"summary": "Barriers for holes were compared with 18 photoemission values from three groups, mostly of simple oxides on GaN. A change of insulator within one group's values was 0.63 eV off, against 1.03 eV for predicting no change, but among the metal oxides alone it was hardly better than predicting no change. Barriers for electrons failed the same check (1.6 eV off, no better than no change), and oxynitrides, the interface's own dipole and the other properties are unchecked.", "properties": {"barrier for holes": {"bar": "missed, with an error in a change of 0.63 eV, where 0.5 was allowed and predicting no change gives 1.03", "least_change_taken_as_resolved": "0.65 eV"}}, "failed": {"barrier for electrons": "an error in a change of 1.63 eV, against a bar of 0.50 and 1.60 for predicting no change"}}, "known_limit": "Against 12 measured cases on GaN and SiC, ten of this method's conduction edges were within about 0.8 eV, as often high as low. MgO's was about 3 eV too low, and that of an oxide of Al and Ti 1.5 eV too high. So a change in the barrier for electrons between insulators was no better than predicting none.", "caveats": ["By our own rule, a cell is partly crystallised if its cations' strongest Bragg peak is over half a perfect crystal's. Glassy ones have 0.15 to 0.4 of it, and some lie between.", "The hybrid's gaps of these glasses can miss those of real films by about 2 eV either way. Silica's is 9.9 eV against a measured 8.9 (Afanas'ev and Stesmans, 2000), and MgO's barriers on GaN are 2.3 eV for holes and 0.1 for electrons, against a measured 1.2 and 2.8 (Supardan and colleagues, 2019)."], "against_photoemission": "This very pair wasn't compared. In the check's La₂O₃ on GaN, the barrier for holes is 0.97 eV below one group's measured value. Nitrogen moves the valence edge, and this design may miss by another amount.", "quench_ps": 13.8, "partly_crystallised": false, "strongest_bragg_peak_of_the_cations": 0.269, "barriers_ev": {"electrons": 0.82, "holes": -0.877}, "r2scan_gap_at_one_k_point_ev": 1.08, "largest_force_left_ev_angstrom": 0.147, "structure_from_learned_potential": {"lattice_angstrom": [[9.567, 5.524, 0.0], [-9.567, 5.524, 0.0], [0.0, 0.0, 49.073]], "sites_fractional": [["Ga", 0.0146, 0.5, 0.5714], ["Ga", 0.1548, 0.8268, 0.5746], ["Ga", 0.0118, 0.0159, 0.5758], ["Ga", 0.1676, 0.3314, 0.563], ["Ga", 0.3459, 0.6889, 0.5723], ["Ga", 0.3452, 0.16, 0.5735], ["Ga", 0.501, 0.4987, 0.5736], ["Ga", 0.6844, 0.8342, 0.5718], ["Ga", 0.4892, 0.9739, 0.572], ["Ga", 0.6774, 0.3427, 0.5727], ["Ga", 0.8444, 0.6704, 0.5654], ["Ga", 0.826, 0.159, 0.5725], ["N", 0.172, 0.6709, 0.5585], ["N", 0.329, 0.9889, 0.5595], ["N", 0.1825, 0.1705, 0.5583], ["N", 0.3354, 0.5077, 0.5606], ["N", 0.5192, 0.832, 0.5561], ["N", 0.5046, 0.334, 0.5602], ["N", 0.6694, 0.6592, 0.5588], ["N", 0.8434, 0.0045, 0.559], ["N", 0.658, 0.1622, 0.5607], ["N", 0.8473, 0.5027, 0.558], ["N", 0.0018, 0.8453, 0.558], ["N", 0.9957, 0.3254, 0.5578], ["Ga", 0.1675, 0.6681, 0.5189], ["Ga", 0.3325, 0.9981, 0.5194], ["Ga", 0.168, 0.1635, 0.5182], ["Ga", 0.3362, 0.504, 0.5186], ["Ga", 0.5026, 0.8339, 0.5176], ["Ga", 0.5, 0.3328, 0.5196], ["Ga", 0.6658, 0.6663, 0.5184], ["Ga", 0.835, 0.0005, 0.5193], ["Ga", 0.6647, 0.1654, 0.5197], ["Ga", 0.8346, 0.499, 0.5179], ["Ga", 0.0024, 0.837, 0.5184], ["Ga", 0.9968, 0.332, 0.5177], ["N", 0.0, 0.5, 0.5058], ["N", 0.1667, 0.8333, 0.5058], ["N", 0.0, 0.0, 0.5058], ["N", 0.1667, 0.3333, 0.5058], ["N", 0.3333, 0.6667, 0.5058], ["N", 0.3333, 0.1667, 0.5058], ["N", 0.5, 0.5, 0.5058], ["N", 0.6667, 0.8333, 0.5058], ["N", 0.5, 0.0, 0.5058], ["N", 0.6667, 0.3333, 0.5058], ["N", 0.8333, 0.6667, 0.5058], ["N", 0.8333, 0.1667, 0.5058], ["Ga", 0.0, 0.5, 0.4659], ["Ga", 0.1667, 0.8333, 0.4659], ["Ga", 0.0, 0.0, 0.4659], ["Ga", 0.1667, 0.3333, 0.4659], ["Ga", 0.3333, 0.6667, 0.4659], ["Ga", 0.3333, 0.1667, 0.4659], ["Ga", 0.5, 0.5, 0.4659], ["Ga", 0.6667, 0.8333, 0.4659], ["Ga", 0.5, 0.0, 0.4659], ["Ga", 0.6667, 0.3333, 0.4659], ["Ga", 0.8333, 0.6667, 0.4659], ["Ga", 0.8333, 0.1667, 0.4659], ["N", 0.1667, 0.6667, 0.4529], ["N", 0.3333, 1.0, 0.4529], ["N", 0.1667, 0.1667, 0.4529], ["N", 0.3333, 0.5, 0.4529], ["N", 0.5, 0.8333, 0.4529], ["N", 0.5, 0.3333, 0.4529], ["N", 0.6667, 0.6667, 0.4529], ["N", 0.8333, 1.0, 0.4529], ["N", 0.6667, 0.1667, 0.4529], ["N", 0.8333, 0.5, 0.4529], ["N", 0.0, 0.8333, 0.4529], ["N", 1.0, 0.3333, 0.4529], ["Ga", 0.1667, 0.6667, 0.413], ["Ga", 0.3333, 1.0, 0.413], ["Ga", 0.1667, 0.1667, 0.413], ["Ga", 0.3333, 0.5, 0.413], ["Ga", 0.5, 0.8333, 0.413], ["Ga", 0.5, 0.3333, 0.413], ["Ga", 0.6667, 0.6667, 0.413], ["Ga", 0.8333, 1.0, 0.413], ["Ga", 0.6667, 0.1667, 0.413], ["Ga", 0.8333, 0.5, 0.413], ["Ga", 0.0, 0.8333, 0.413], ["Ga", 1.0, 0.3333, 0.413], ["N", 0.0, 0.5, 0.3999], ["N", 0.1667, 0.8333, 0.3999], ["N", 0.0, 0.0, 0.3999], ["N", 0.1667, 0.3333, 0.3999], ["N", 0.3333, 0.6667, 0.3999], ["N", 0.3333, 0.1667, 0.3999], ["N", 0.5, 0.5, 0.3999], ["N", 0.6667, 0.8333, 0.3999], ["N", 0.5, 0.0, 0.3999], ["N", 0.6667, 0.3333, 0.3999], ["N", 0.8333, 0.6667, 0.3999], ["N", 0.8333, 0.1667, 0.3999], ["Ga", 0.0, 0.5, 0.3601], ["Ga", 0.1667, 0.8333, 0.3601], ["Ga", 0.0, 0.0, 0.3601], ["Ga", 0.1667, 0.3333, 0.3601], ["Ga", 0.3333, 0.6667, 0.3601], ["Ga", 0.3333, 0.1667, 0.3601], ["Ga", 0.5, 0.5, 0.3601], ["Ga", 0.6667, 0.8333, 0.3601], ["Ga", 0.5, 0.0, 0.3601], ["Ga", 0.6667, 0.3333, 0.3601], ["Ga", 0.8333, 0.6667, 0.3601], ["Ga", 0.8333, 0.1667, 0.3601], ["N", 0.1667, 0.6667, 0.347], ["N", 0.3333, 1.0, 0.347], ["N", 0.1667, 0.1667, 0.347], ["N", 0.3333, 0.5, 0.347], ["N", 0.5, 0.8333, 0.347], ["N", 0.5, 0.3333, 0.347], ["N", 0.6667, 0.6667, 0.347], ["N", 0.8333, 1.0, 0.347], ["N", 0.6667, 0.1667, 0.347], ["N", 0.8333, 0.5, 0.347], ["N", 0.0, 0.8333, 0.347], ["N", 1.0, 0.3333, 0.347], ["H", 0.3333, 1.0, 0.3262], ["H", 0.1667, 0.1667, 0.3262], ["H", 0.3333, 0.5, 0.3262], ["H", 0.5, 0.8333, 0.3262], ["H", 0.6667, 0.6667, 0.3262], ["H", 0.6667, 0.1667, 0.3262], ["H", 0.8333, 0.5, 0.3262], ["H", 0.0, 0.8333, 0.3262], ["H", 1.0, 0.3333, 0.3262], ["Ga", 0.9934, 0.4904, 0.9967], ["Ga", 0.1792, 0.834, 0.9934], ["Ga", 0.003, 0.998, 0.9981], ["Ga", 0.1585, 0.3258, 0.9995], ["Ga", 0.3265, 0.665, 0.0095], ["Ga", 0.3391, 0.1779, 0.9982], ["Ga", 0.5002, 0.5181, 0.9983], ["Ga", 0.6675, 0.8531, 0.0035], ["Ga", 0.5231, 0.0027, 0.0016], ["Ga", 0.6672, 0.3317, 0.0018], ["Ga", 0.8335, 0.6668, 0.9977], ["Ga", 0.8186, 0.1471, 0.0028], ["N", 0.1587, 0.6631, 0.0127], ["N", 0.3464, 0.0066, 0.0092], ["N", 0.1687, 0.1647, 0.0122], ["N", 0.3269, 0.4963, 0.013], ["N", 0.4935, 0.8288, 0.0163], ["N", 0.503, 0.347, 0.0115], ["N", 0.6692, 0.6794, 0.0121], ["N", 0.8441, 0.9989, 0.0159], ["N", 0.669, 0.172, 0.0167], ["N", 0.8337, 0.5012, 0.0126], ["N", 0.0087, 0.833, 0.0101], ["N", 0.9912, 0.3231, 0.0123], ["Ga", 0.1617, 0.6667, 0.0532], ["Ga", 0.3341, 0.0004, 0.0513], ["Ga", 0.1663, 0.1655, 0.0524], ["Ga", 0.333, 0.4969, 0.0538], ["Ga", 0.5007, 0.8343, 0.0557], ["Ga", 0.5003, 0.3349, 0.0523], ["Ga", 0.668, 0.6679, 0.0525], ["Ga", 0.8362, 0.0005, 0.0546], ["Ga", 0.6673, 0.168, 0.055], ["Ga", 0.8339, 0.5007, 0.0524], ["Ga", 0.0014, 0.8335, 0.0511], ["Ga", 0.9988, 0.3327, 0.0524], ["N", 0.0, 0.5, 0.066], ["N", 0.1667, 0.8333, 0.066], ["N", 0.0, 0.0, 0.066], ["N", 0.1667, 0.3333, 0.066], ["N", 0.3333, 0.6667, 0.066], ["N", 0.3333, 0.1667, 0.066], ["N", 0.5, 0.5, 0.066], ["N", 0.6667, 0.8333, 0.066], ["N", 0.5, 0.0, 0.066], ["N", 0.6667, 0.3333, 0.066], ["N", 0.8333, 0.6667, 0.066], ["N", 0.8333, 0.1667, 0.066], ["Ga", 0.0, 0.5, 0.1058], ["Ga", 0.1667, 0.8333, 0.1058], ["Ga", 0.0, 0.0, 0.1058], ["Ga", 0.1667, 0.3333, 0.1058], ["Ga", 0.3333, 0.6667, 0.1058], ["Ga", 0.3333, 0.1667, 0.1058], ["Ga", 0.5, 0.5, 0.1058], ["Ga", 0.6667, 0.8333, 0.1058], ["Ga", 0.5, 0.0, 0.1058], ["Ga", 0.6667, 0.3333, 0.1058], ["Ga", 0.8333, 0.6667, 0.1058], ["Ga", 0.8333, 0.1667, 0.1058], ["N", 0.1667, 0.6667, 0.1189], ["N", 0.3333, 1.0, 0.1189], ["N", 0.1667, 0.1667, 0.1189], ["N", 0.3333, 0.5, 0.1189], ["N", 0.5, 0.8333, 0.1189], ["N", 0.5, 0.3333, 0.1189], ["N", 0.6667, 0.6667, 0.1189], ["N", 0.8333, 1.0, 0.1189], ["N", 0.6667, 0.1667, 0.1189], ["N", 0.8333, 0.5, 0.1189], ["N", 0.0, 0.8333, 0.1189], ["N", 1.0, 0.3333, 0.1189], ["Ga", 0.1667, 0.6667, 0.1588], ["Ga", 0.3333, 1.0, 0.1588], ["Ga", 0.1667, 0.1667, 0.1588], ["Ga", 0.3333, 0.5, 0.1588], ["Ga", 0.5, 0.8333, 0.1588], ["Ga", 0.5, 0.3333, 0.1588], ["Ga", 0.6667, 0.6667, 0.1588], ["Ga", 0.8333, 1.0, 0.1588], ["Ga", 0.6667, 0.1667, 0.1588], ["Ga", 0.8333, 0.5, 0.1588], ["Ga", 0.0, 0.8333, 0.1588], ["Ga", 1.0, 0.3333, 0.1588], ["N", 0.0, 0.5, 0.1718], ["N", 0.1667, 0.8333, 0.1718], ["N", 0.0, 0.0, 0.1718], ["N", 0.1667, 0.3333, 0.1718], ["N", 0.3333, 0.6667, 0.1718], ["N", 0.3333, 0.1667, 0.1718], ["N", 0.5, 0.5, 0.1718], ["N", 0.6667, 0.8333, 0.1718], ["N", 0.5, 0.0, 0.1718], ["N", 0.6667, 0.3333, 0.1718], ["N", 0.8333, 0.6667, 0.1718], ["N", 0.8333, 0.1667, 0.1718], ["Ga", 0.0, 0.5, 0.2117], ["Ga", 0.1667, 0.8333, 0.2117], ["Ga", 0.0, 0.0, 0.2117], ["Ga", 0.1667, 0.3333, 0.2117], ["Ga", 0.3333, 0.6667, 0.2117], ["Ga", 0.3333, 0.1667, 0.2117], ["Ga", 0.5, 0.5, 0.2117], ["Ga", 0.6667, 0.8333, 0.2117], ["Ga", 0.5, 0.0, 0.2117], ["Ga", 0.6667, 0.3333, 0.2117], ["Ga", 0.8333, 0.6667, 0.2117], ["Ga", 0.8333, 0.1667, 0.2117], ["N", 0.1667, 0.6667, 0.2247], ["N", 0.3333, 1.0, 0.2247], ["N", 0.1667, 0.1667, 0.2247], ["N", 0.3333, 0.5, 0.2247], ["N", 0.5, 0.8333, 0.2247], ["N", 0.5, 0.3333, 0.2247], ["N", 0.6667, 0.6667, 0.2247], ["N", 0.8333, 1.0, 0.2247], ["N", 0.6667, 0.1667, 0.2247], ["N", 0.8333, 0.5, 0.2247], ["N", 0.0, 0.8333, 0.2247], ["N", 1.0, 0.3333, 0.2247], ["H", 0.3333, 1.0, 0.2455], ["H", 0.1667, 0.1667, 0.2455], ["H", 0.3333, 0.5, 0.2455], ["H", 0.5, 0.8333, 0.2455], ["H", 0.6667, 0.6667, 0.2455], ["H", 0.6667, 0.1667, 0.2455], ["H", 0.8333, 0.5, 0.2455], ["H", 0.0, 0.8333, 0.2455], ["H", 1.0, 0.3333, 0.2455], ["Y", 0.4886, 0.0078, 0.6359], ["Y", 0.9956, 0.6582, 0.9398], ["O", 0.2189, 0.4993, 0.8486], ["La", 0.2135, 0.3425, 0.6298], ["O", 0.8862, 0.5846, 0.7875], ["O", 0.09, 0.8854, 0.7216], ["O", 0.6302, 0.703, 0.6694], ["O", 0.6219, 0.133, 0.9124], ["N", 0.9567, 0.3666, 0.7194], ["O", 0.3466, 0.0916, 0.9034], ["Y", 0.6996, 0.5696, 0.8203], ["La", 0.8546, 0.0161, 0.6405], ["O", 0.6753, 0.4823, 0.6669], ["N", 0.264, 0.6751, 0.7122], ["La", 0.6487, 0.9662, 0.8842], ["O", 0.9752, 0.004, 0.9601], ["La", 0.4321, 0.8896, 0.8233], ["La", 0.8614, 0.3442, 0.6363], ["O", 0.7215, 0.4146, 0.6083], ["N", 0.006, 0.5851, 0.6637], ["O", 0.1719, 0.5691, 0.7833], ["O", 0.4791, 0.4938, 0.6113], ["La", 0.1038, 0.9526, 0.8447], ["O", 0.3768, 0.1342, 0.6114], ["Y", 0.5315, 0.3337, 0.6355], ["La", 0.8526, 0.663, 0.6406], ["N", 0.9031, 0.7157, 0.8416], ["O", 0.0134, 0.781, 0.9024], ["N", 0.2904, 0.3231, 0.7681], ["La", 0.8799, 0.1518, 0.7441], ["N", 0.0571, 0.0896, 0.612], ["O", 0.6221, 0.6478, 0.789], ["La", 0.0452, 0.6158, 0.8269], ["N", 0.6485, 0.9942, 0.7265], ["O", 0.2, 0.1894, 0.8286], ["Y", 0.1604, 0.983, 0.6339], ["O", 0.2869, 0.8962, 0.6587], ["N", 0.1926, 0.942, 0.804], ["La", 0.8359, 0.7915, 0.7101], ["O", 0.5798, 0.3403, 0.8043], ["La", 0.1492, 0.3536, 0.8074], ["O", 0.9327, 0.1964, 0.9054], ["Y", 0.4955, 0.4955, 0.69], ["O", 0.1062, 0.5751, 0.9062], ["Y", 0.3407, 0.1859, 0.7964], ["Y", 0.6144, 0.4499, 0.9462], ["La", 0.7367, 0.2355, 0.8126], ["O", 0.3601, 0.1019, 0.7555], ["O", 0.5187, 0.3506, 0.7175], ["Y", 0.9627, 0.4714, 0.7606], ["O", 0.5012, 0.5602, 0.9608], ["O", 0.1624, 0.328, 0.9618], ["La", 0.7503, 0.823, 0.9456], ["O", 0.5934, 0.5207, 0.8599], ["O", 0.4268, 0.7688, 0.9068], ["La", 0.3247, 0.5481, 0.7483], ["O", 0.6246, 0.2124, 0.6544], ["O", 0.3472, 0.1985, 0.9597], ["N", 0.5661, 0.6657, 0.7292], ["N", 0.6032, 0.0003, 0.7881], ["La", 0.0344, 0.8397, 0.7686], ["La", 0.5554, 0.2447, 0.8795], ["La", 0.4334, 0.0554, 0.945], ["O", 0.0607, 0.48, 0.607], ["Y", 0.0561, 0.3951, 0.8806], ["O", 0.5997, 0.9177, 0.6529], ["O", 0.016, 0.2743, 0.6564], ["Y", 0.8037, 0.6604, 0.8836], ["O", 0.3523, 0.3092, 0.6596], ["La", 0.7533, 0.3775, 0.7024], ["O", 0.9119, 0.3936, 0.8471], ["La", 0.8282, 0.2486, 0.9414], ["O", 0.2464, 0.4085, 0.9064], ["La", 0.6274, 0.4739, 0.7582], ["N", 0.581, 0.0884, 0.8514], ["O", 0.5297, 0.7978, 0.8511], ["La", 0.4299, 0.5904, 0.8736], ["N", 0.6715, 0.0024, 0.9743], ["Y", 0.5483, 0.0835, 0.7524], ["O", 0.645, 0.2855, 0.9643], ["O", 0.7219, 0.8198, 0.6086], ["La", 0.2478, 0.5524, 0.9414], ["La", 0.1582, 0.1788, 0.9312], ["O", 0.7126, 0.3047, 0.7515], ["O", 0.7222, 0.7921, 0.901], ["La", 0.5118, 0.8162, 0.6977], ["Y", 0.1844, 0.6778, 0.631], ["O", 0.9663, 0.8821, 0.6614], ["O", 0.2207, 0.8116, 0.8519], ["N", 0.2162, 0.8237, 0.9553], ["N", 0.935, 0.2853, 0.7848], ["Y", 0.1484, 0.7699, 0.6942], ["O", 0.3032, 0.5733, 0.6497], ["N", 0.0708, 0.7839, 0.6103], ["N", 0.8039, 0.65, 0.9591], ["N", 0.8801, 0.9216, 0.7515], ["La", 0.2471, 0.8218, 0.8969], ["Y", 0.5225, 0.7082, 0.6317], ["Y", 0.1303, 0.4606, 0.6896], ["O", 0.8279, 0.5902, 0.727], ["O", 0.7089, 0.4544, 0.9078], ["O", 0.2786, 0.4041, 0.7092], ["Y", 0.6616, 0.8346, 0.7657], ["La", 0.2766, 0.1962, 0.7264], ["N", 0.9971, 0.4728, 0.9588], ["O", 0.7929, 0.1446, 0.6096], ["N", 0.402, 0.8202, 0.6046]]}, "structure_after_r2scan": {"lattice_angstrom": [[9.567, 5.524, 0.0], [-9.567, 5.524, 0.0], [0.0, 0.0, 49.073]], "sites_fractional": [["Ga", 0.0068, 0.4945, 0.5713], ["Ga", 0.1499, 0.8246, 0.5724], ["Ga", 0.0059, 0.0164, 0.5744], ["Ga", 0.1672, 0.333, 0.5629], ["Ga", 0.3401, 0.6878, 0.572], ["Ga", 0.3391, 0.1584, 0.573], ["Ga", 0.5016, 0.5009, 0.5742], ["Ga", 0.6797, 0.8299, 0.5721], ["Ga", 0.4866, 0.9749, 0.5719], ["Ga", 0.6723, 0.3445, 0.5726], ["Ga", 0.8633, 0.68, 0.573], ["Ga", 0.8211, 0.1577, 0.5727], ["N", 0.1655, 0.6661, 0.5581], ["N", 0.3267, 0.9884, 0.5591], ["N", 0.1794, 0.1713, 0.5581], ["N", 0.3347, 0.509, 0.5603], ["N", 0.5155, 0.8313, 0.5565], ["N", 0.4992, 0.3331, 0.5601], ["N", 0.6765, 0.6597, 0.5605], ["N", 0.8357, 0.0022, 0.5588], ["N", 0.6549, 0.1635, 0.5604], ["N", 0.8443, 0.5036, 0.5588], ["N", 0.0029, 0.8512, 0.5565], ["N", 0.9933, 0.3226, 0.5577], ["Ga", 0.1665, 0.6672, 0.5188], ["Ga", 0.332, 0.9979, 0.5192], ["Ga", 0.1676, 0.1634, 0.5182], ["Ga", 0.3367, 0.5045, 0.5188], ["Ga", 0.503, 0.8339, 0.518], ["Ga", 0.4996, 0.3331, 0.5198], ["Ga", 0.6691, 0.6661, 0.52], ["Ga", 0.8339, 1.0, 0.5194], ["Ga", 0.6642, 0.166, 0.5199], ["Ga", 0.8347, 0.5013, 0.5191], ["Ga", 0.9999, 0.8355, 0.5182], ["Ga", 0.9963, 0.3318, 0.5178], ["N", 0.0, 0.5, 0.5058], ["N", 0.1667, 0.8333, 0.5058], ["N", 0.0, 0.0, 0.5058], ["N", 0.1667, 0.3333, 0.5058], ["N", 0.3333, 0.6667, 0.5058], ["N", 0.3333, 0.1667, 0.5058], ["N", 0.5, 0.5, 0.5058], ["N", 0.6667, 0.8333, 0.5058], ["N", 0.5, 0.0, 0.5058], ["N", 0.6667, 0.3333, 0.5058], ["N", 0.8333, 0.6667, 0.5058], ["N", 0.8333, 0.1667, 0.5058], ["Ga", 0.0, 0.5, 0.4659], ["Ga", 0.1667, 0.8333, 0.4659], ["Ga", 0.0, 0.0, 0.4659], ["Ga", 0.1667, 0.3333, 0.4659], ["Ga", 0.3333, 0.6667, 0.4659], ["Ga", 0.3333, 0.1667, 0.4659], ["Ga", 0.5, 0.5, 0.4659], ["Ga", 0.6667, 0.8333, 0.4659], ["Ga", 0.5, 0.0, 0.4659], ["Ga", 0.6667, 0.3333, 0.4659], ["Ga", 0.8333, 0.6667, 0.4659], ["Ga", 0.8333, 0.1667, 0.4659], ["N", 0.1667, 0.6667, 0.4529], ["N", 0.3333, 1.0, 0.4529], ["N", 0.1667, 0.1667, 0.4529], ["N", 0.3333, 0.5, 0.4529], ["N", 0.5, 0.8333, 0.4529], ["N", 0.5, 0.3333, 0.4529], ["N", 0.6667, 0.6667, 0.4529], ["N", 0.8333, 1.0, 0.4529], ["N", 0.6667, 0.1667, 0.4529], ["N", 0.8333, 0.5, 0.4529], ["N", 0.0, 0.8333, 0.4529], ["N", 1.0, 0.3333, 0.4529], ["Ga", 0.1667, 0.6667, 0.413], ["Ga", 0.3333, 1.0, 0.413], ["Ga", 0.1667, 0.1667, 0.413], ["Ga", 0.3333, 0.5, 0.413], ["Ga", 0.5, 0.8333, 0.413], ["Ga", 0.5, 0.3333, 0.413], ["Ga", 0.6667, 0.6667, 0.413], ["Ga", 0.8333, 1.0, 0.413], ["Ga", 0.6667, 0.1667, 0.413], ["Ga", 0.8333, 0.5, 0.413], ["Ga", 0.0, 0.8333, 0.413], ["Ga", 1.0, 0.3333, 0.413], ["N", 0.0, 0.5, 0.3999], ["N", 0.1667, 0.8333, 0.3999], ["N", 0.0, 0.0, 0.3999], ["N", 0.1667, 0.3333, 0.3999], ["N", 0.3333, 0.6667, 0.3999], ["N", 0.3333, 0.1667, 0.3999], ["N", 0.5, 0.5, 0.3999], ["N", 0.6667, 0.8333, 0.3999], ["N", 0.5, 0.0, 0.3999], ["N", 0.6667, 0.3333, 0.3999], ["N", 0.8333, 0.6667, 0.3999], ["N", 0.8333, 0.1667, 0.3999], ["Ga", 0.0, 0.5, 0.3601], ["Ga", 0.1667, 0.8333, 0.3601], ["Ga", 0.0, 0.0, 0.3601], ["Ga", 0.1667, 0.3333, 0.3601], ["Ga", 0.3333, 0.6667, 0.3601], ["Ga", 0.3333, 0.1667, 0.3601], ["Ga", 0.5, 0.5, 0.3601], ["Ga", 0.6667, 0.8333, 0.3601], ["Ga", 0.5, 0.0, 0.3601], ["Ga", 0.6667, 0.3333, 0.3601], ["Ga", 0.8333, 0.6667, 0.3601], ["Ga", 0.8333, 0.1667, 0.3601], ["N", 0.1667, 0.6667, 0.347], ["N", 0.3333, 1.0, 0.347], ["N", 0.1667, 0.1667, 0.347], ["N", 0.3333, 0.5, 0.347], ["N", 0.5, 0.8333, 0.347], ["N", 0.5, 0.3333, 0.347], ["N", 0.6667, 0.6667, 0.347], ["N", 0.8333, 1.0, 0.347], ["N", 0.6667, 0.1667, 0.347], ["N", 0.8333, 0.5, 0.347], ["N", 0.0, 0.8333, 0.347], ["N", 1.0, 0.3333, 0.347], ["H", 0.3333, 1.0, 0.3262], ["H", 0.1667, 0.1667, 0.3262], ["H", 0.3333, 0.5, 0.3262], ["H", 0.5, 0.8333, 0.3262], ["H", 0.6667, 0.6667, 0.3262], ["H", 0.6667, 0.1667, 0.3262], ["H", 0.8333, 0.5, 0.3262], ["H", 0.0, 0.8333, 0.3262], ["H", 1.0, 0.3333, 0.3262], ["Ga", 0.9878, 0.4858, 0.9969], ["Ga", 0.17, 0.8281, 0.9933], ["Ga", 0.0037, 0.0001, 0.9984], ["Ga", 0.1588, 0.3281, 0.9993], ["Ga", 0.3262, 0.6656, 0.0091], ["Ga", 0.3379, 0.1797, 0.9982], ["Ga", 0.4947, 0.5181, 0.999], ["Ga", 0.6675, 0.8532, 0.0008], ["Ga", 0.524, 0.0047, 0.0007], ["Ga", 0.6645, 0.3311, 0.0017], ["Ga", 0.8254, 0.6644, 0.9983], ["Ga", 0.8194, 0.1481, 0.0026], ["N", 0.1567, 0.661, 0.0125], ["N", 0.344, 0.0055, 0.0083], ["N", 0.1683, 0.1664, 0.0125], ["N", 0.3236, 0.4966, 0.0141], ["N", 0.494, 0.8299, 0.0154], ["N", 0.5013, 0.3474, 0.012], ["N", 0.6645, 0.6793, 0.0125], ["N", 0.8423, 0.9975, 0.0154], ["N", 0.6688, 0.1724, 0.0166], ["N", 0.8305, 0.5004, 0.013], ["N", 0.0041, 0.8318, 0.0104], ["N", 0.9908, 0.3223, 0.0127], ["Ga", 0.1615, 0.6662, 0.0528], ["Ga", 0.3343, 0.0004, 0.0507], ["Ga", 0.1663, 0.1659, 0.0522], ["Ga", 0.3324, 0.4971, 0.0539], ["Ga", 0.5013, 0.8345, 0.0548], ["Ga", 0.5001, 0.3352, 0.0521], ["Ga", 0.6673, 0.6687, 0.0522], ["Ga", 0.8356, 0.9998, 0.054], ["Ga", 0.6673, 0.1681, 0.0548], ["Ga", 0.8334, 0.5004, 0.0523], ["Ga", 0.0006, 0.8332, 0.0509], ["Ga", 0.9988, 0.3323, 0.0523], ["N", 0.0, 0.5, 0.066], ["N", 0.1667, 0.8333, 0.066], ["N", 0.0, 0.0, 0.066], ["N", 0.1667, 0.3333, 0.066], ["N", 0.3333, 0.6667, 0.066], ["N", 0.3333, 0.1667, 0.066], ["N", 0.5, 0.5, 0.066], ["N", 0.6667, 0.8333, 0.066], ["N", 0.5, 0.0, 0.066], ["N", 0.6667, 0.3333, 0.066], ["N", 0.8333, 0.6667, 0.066], ["N", 0.8333, 0.1667, 0.066], ["Ga", 0.0, 0.5, 0.1058], ["Ga", 0.1667, 0.8333, 0.1058], ["Ga", 0.0, 0.0, 0.1058], ["Ga", 0.1667, 0.3333, 0.1058], ["Ga", 0.3333, 0.6667, 0.1058], ["Ga", 0.3333, 0.1667, 0.1058], ["Ga", 0.5, 0.5, 0.1058], ["Ga", 0.6667, 0.8333, 0.1058], ["Ga", 0.5, 0.0, 0.1058], ["Ga", 0.6667, 0.3333, 0.1058], ["Ga", 0.8333, 0.6667, 0.1058], ["Ga", 0.8333, 0.1667, 0.1058], ["N", 0.1667, 0.6667, 0.1189], ["N", 0.3333, 1.0, 0.1189], ["N", 0.1667, 0.1667, 0.1189], ["N", 0.3333, 0.5, 0.1189], ["N", 0.5, 0.8333, 0.1189], ["N", 0.5, 0.3333, 0.1189], ["N", 0.6667, 0.6667, 0.1189], ["N", 0.8333, 1.0, 0.1189], ["N", 0.6667, 0.1667, 0.1189], ["N", 0.8333, 0.5, 0.1189], ["N", 0.0, 0.8333, 0.1189], ["N", 1.0, 0.3333, 0.1189], ["Ga", 0.1667, 0.6667, 0.1588], ["Ga", 0.3333, 1.0, 0.1588], ["Ga", 0.1667, 0.1667, 0.1588], ["Ga", 0.3333, 0.5, 0.1588], ["Ga", 0.5, 0.8333, 0.1588], ["Ga", 0.5, 0.3333, 0.1588], ["Ga", 0.6667, 0.6667, 0.1588], ["Ga", 0.8333, 1.0, 0.1588], ["Ga", 0.6667, 0.1667, 0.1588], ["Ga", 0.8333, 0.5, 0.1588], ["Ga", 0.0, 0.8333, 0.1588], ["Ga", 1.0, 0.3333, 0.1588], ["N", 0.0, 0.5, 0.1718], ["N", 0.1667, 0.8333, 0.1718], ["N", 0.0, 0.0, 0.1718], ["N", 0.1667, 0.3333, 0.1718], ["N", 0.3333, 0.6667, 0.1718], ["N", 0.3333, 0.1667, 0.1718], ["N", 0.5, 0.5, 0.1718], ["N", 0.6667, 0.8333, 0.1718], ["N", 0.5, 0.0, 0.1718], ["N", 0.6667, 0.3333, 0.1718], ["N", 0.8333, 0.6667, 0.1718], ["N", 0.8333, 0.1667, 0.1718], ["Ga", 0.0, 0.5, 0.2117], ["Ga", 0.1667, 0.8333, 0.2117], ["Ga", 0.0, 0.0, 0.2117], ["Ga", 0.1667, 0.3333, 0.2117], ["Ga", 0.3333, 0.6667, 0.2117], ["Ga", 0.3333, 0.1667, 0.2117], ["Ga", 0.5, 0.5, 0.2117], ["Ga", 0.6667, 0.8333, 0.2117], ["Ga", 0.5, 0.0, 0.2117], ["Ga", 0.6667, 0.3333, 0.2117], ["Ga", 0.8333, 0.6667, 0.2117], ["Ga", 0.8333, 0.1667, 0.2117], ["N", 0.1667, 0.6667, 0.2247], ["N", 0.3333, 1.0, 0.2247], ["N", 0.1667, 0.1667, 0.2247], ["N", 0.3333, 0.5, 0.2247], ["N", 0.5, 0.8333, 0.2247], ["N", 0.5, 0.3333, 0.2247], ["N", 0.6667, 0.6667, 0.2247], ["N", 0.8333, 1.0, 0.2247], ["N", 0.6667, 0.1667, 0.2247], ["N", 0.8333, 0.5, 0.2247], ["N", 0.0, 0.8333, 0.2247], ["N", 1.0, 0.3333, 0.2247], ["H", 0.3333, 1.0, 0.2455], ["H", 0.1667, 0.1667, 0.2455], ["H", 0.3333, 0.5, 0.2455], ["H", 0.5, 0.8333, 0.2455], ["H", 0.6667, 0.6667, 0.2455], ["H", 0.6667, 0.1667, 0.2455], ["H", 0.8333, 0.5, 0.2455], ["H", 0.0, 0.8333, 0.2455], ["H", 1.0, 0.3333, 0.2455], ["Y", 0.4583, 0.9968, 0.6359], ["Y", 0.9669, 0.6364, 0.9405], ["O", 0.1771, 0.4848, 0.8474], ["La", 0.1797, 0.3356, 0.6305], ["O", 0.809, 0.5233, 0.792], ["O", 0.0518, 0.887, 0.7172], ["O", 0.6052, 0.6925, 0.6691], ["O", 0.5855, 0.1182, 0.9123], ["N", 0.9051, 0.3491, 0.7182], ["O", 0.3019, 0.0861, 0.9055], ["Y", 0.6529, 0.5484, 0.8198], ["La", 0.8274, 0.0067, 0.6405], ["O", 0.6358, 0.4651, 0.6677], ["N", 0.2186, 0.6695, 0.7115], ["La", 0.5939, 0.9418, 0.8834], ["O", 0.9886, 0.0145, 0.9606], ["La", 0.3786, 0.8808, 0.8231], ["La", 0.8312, 0.3363, 0.6367], ["O", 0.6955, 0.4082, 0.6088], ["N", 0.9758, 0.5761, 0.6619], ["O", 0.111, 0.5601, 0.782], ["O", 0.4654, 0.491, 0.6115], ["La", 0.0436, 0.9316, 0.8427], ["O", 0.352, 0.1219, 0.6107], ["Y", 0.4977, 0.3212, 0.6354], ["La", 0.805, 0.6468, 0.6417], ["N", 0.8538, 0.6929, 0.8422], ["O", 0.9471, 0.7763, 0.9084], ["N", 0.2373, 0.3099, 0.7677], ["La", 0.8261, 0.1336, 0.7432], ["N", 0.0357, 0.084, 0.6109], ["O", 0.5757, 0.6323, 0.7894], ["La", 0.9964, 0.5945, 0.8261], ["N", 0.5932, 0.9764, 0.7262], ["O", 0.1349, 0.1682, 0.8267], ["Y", 0.1228, 0.9638, 0.6307], ["O", 0.2495, 0.8807, 0.6552], ["N", 0.1455, 0.9254, 0.8042], ["La", 0.7924, 0.7711, 0.7116], ["O", 0.5159, 0.3185, 0.8034], ["La", 0.0877, 0.3333, 0.8067], ["O", 0.9234, 0.1919, 0.9073], ["Y", 0.4525, 0.4812, 0.6901], ["O", 0.0623, 0.5657, 0.9051], ["Y", 0.2853, 0.1716, 0.7963], ["Y", 0.586, 0.437, 0.9476], ["La", 0.685, 0.2251, 0.8099], ["O", 0.2836, 0.0682, 0.7557], ["O", 0.4643, 0.3298, 0.717], ["Y", 0.9058, 0.4579, 0.759], ["O", 0.4773, 0.5471, 0.9624], ["O", 0.165, 0.3395, 0.9622], ["La", 0.791, 0.8317, 0.9391], ["O", 0.547, 0.4879, 0.8603], ["O", 0.3796, 0.7681, 0.9052], ["La", 0.2726, 0.5363, 0.7485], ["O", 0.5919, 0.2011, 0.6542], ["O", 0.3445, 0.2055, 0.9602], ["N", 0.5216, 0.6482, 0.7292], ["N", 0.5473, 0.9849, 0.7875], ["La", 0.0265, 0.8491, 0.7646], ["La", 0.5123, 0.234, 0.8792], ["La", 0.4021, 0.0422, 0.9445], ["O", 0.0401, 0.4665, 0.6073], ["Y", 0.0214, 0.3841, 0.8801], ["O", 0.5721, 0.9092, 0.6528], ["O", 0.984, 0.2638, 0.6566], ["Y", 0.754, 0.6351, 0.8832], ["O", 0.3199, 0.3006, 0.6589], ["La", 0.6944, 0.3449, 0.7028], ["O", 0.875, 0.3695, 0.8465], ["La", 0.7988, 0.2329, 0.9404], ["O", 0.2248, 0.4132, 0.9049], ["La", 0.5728, 0.4549, 0.7583], ["N", 0.5221, 0.0727, 0.8512], ["O", 0.4835, 0.783, 0.8493], ["La", 0.3898, 0.5742, 0.8705], ["N", 0.6742, 0.0067, 0.974], ["Y", 0.4821, 0.0546, 0.7517], ["O", 0.63, 0.2784, 0.9651], ["O", 0.6994, 0.8132, 0.6095], ["La", 0.2293, 0.5567, 0.9401], ["La", 0.1528, 0.1912, 0.9297], ["O", 0.649, 0.2741, 0.751], ["O", 0.671, 0.7677, 0.8987], ["La", 0.4707, 0.7985, 0.6977], ["Y", 0.1535, 0.665, 0.6302], ["O", 0.9399, 0.8717, 0.6585], ["O", 0.1636, 0.7957, 0.8523], ["N", 0.1924, 0.8064, 0.9553], ["N", 0.8814, 0.2683, 0.7826], ["Y", 0.1115, 0.767, 0.6914], ["O", 0.2769, 0.5697, 0.6491], ["N", 0.0198, 0.7542, 0.6053], ["N", 0.7847, 0.6381, 0.9607], ["N", 0.8355, 0.9, 0.7516], ["La", 0.1988, 0.8162, 0.8961], ["Y", 0.4966, 0.7016, 0.6319], ["Y", 0.0829, 0.4528, 0.69], ["O", 0.7868, 0.5679, 0.7294], ["O", 0.6741, 0.4395, 0.9089], ["O", 0.2353, 0.399, 0.7084], ["Y", 0.6157, 0.817, 0.7662], ["La", 0.2196, 0.1857, 0.7262], ["N", 0.9765, 0.4569, 0.9593], ["O", 0.7768, 0.1409, 0.6093], ["N", 0.3799, 0.8132, 0.604]]}, "definitions": "The barrier for holes is the channel's valence edge less the insulator's, and that for electrons is the insulator's conduction edge less the channel's. By our own rule, the glass's valence edge passes over one filled level for every 20 anions, which in oxides usually puts it 0.2 to 0.7 eV under the highest, and with nitrogen can put it further. Its conduction edge passes over up to as many empty levels that are spread over fewer than ten atoms.", "run_times": ["r²SCAN and HSE06 on the channel's crystal (4 atoms): 11 s on 16 vCPUs (Intel Xeon).", "melt, quench and vibrations of the glass with PET-MAD, 6 runs (92 atoms): 1,525 to 1,939 s each on 4 vCPUs (AMD EPYC).", "r²SCAN relaxation of the glass in the DFT code, 6 runs (92 atoms): 209 to 1,640 s each on 16 vCPUs (AMD EPYC, Intel Xeon).", "levels of the glass in the DFT code, once with HSE06 and twice with dielectric-dependent PBE0, 6 runs (92 atoms): 271 to 1,135 s each on 16 vCPUs (AMD EPYC, Intel Xeon).", "melt and quench of the insulator on the channel with PET-MAD, 10 runs (275 atoms): 902 to 1,723 s each on 16 vCPUs (AMD EPYC).", "r²SCAN relaxation of the stack in the DFT code, 10 runs (365 atoms): 651 to 1,930 s each on 16 vCPUs (AMD EPYC, Intel Xeon)."]}